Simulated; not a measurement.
{"formula": "CuNiV4O12", "space_group": "C2", "property": "Bader charges", "method": {"name": "r²SCAN+U (U = 3 eV on Cu, 2.4 eV on Ni and 1 eV on V), with Bader's analysis of the density", "program": "our DFT code", "known_error": "In our tests on over 100 crystals, our DFT code's and VASP's mean charges of an element differed by 0.01 e in the median, and by about 0.3 e at most, in perchlorates, where our DFT code's match a calculation with all the electrons."}, "notes": ["Sites are numbered by element in the order of the structure's list, and are given only where an element's atoms differ by 0.05 e or more.", "A Bader charge is not an oxidation state: in a salt it's usually smaller, and in an alloy it also counts how the atoms share the space.", "Our own script averages the atoms' charges, and gives any maximum of the density on a bond between two like atoms of a non-metal or metalloid to those atoms.", "The remaining notes are on the crystal's structure and ground state.", "In our tests on ten oxides and oxychlorides of divalent Cu, the gap in r²SCAN with a U missed measured ones by 0.4 eV on average, and was from 1.0 too narrow to 0.4 too wide.", "r²SCAN+U can choose the wrong magnetic order, or give one to a crystal that really has none.", "Where Cu is beyond divalent, the gap and the moments can be false: r²SCAN with a U gave both to LaCuO₃, whose films are paramagnetic metals (Wang et al., arXiv:2504.07369, 2025)."], "caution": "The crystal's structure or ground state is in some doubt; see the notes after the results.", "values": {"mean_charges_e": {"Cu": 1.35, "Ni": 1.45, "V": 2.31, "O": -1.0}, "charges_of_unlike_sites_e": {"O1": -1.02, "O2": -0.98, "O3": -1.04, "O4": -1.05, "O5": -0.97, "O6": -0.96}, "mean_basin_volumes_Å3": {"Cu": 9.2, "Ni": 8.8, "V": 7.4, "O": 15.4}}, "structure": {"cell": {"a": 9.777, "b": 8.771, "c": 5.823, "beta": 109.46}, "sites": [["Cu", "2a", 0, -0.0022, 0], ["Ni", "2b", 0, 0.8359, 0.5], ["V", "4c", 0.1997, 0.5063, 0.4836], ["V", "4c", 0.2051, 0.3233, 0.9919], ["O", "4c", 0.1107, 0.8375, 0.8905], ["O", "4c", 0.1205, 0.0027, 0.4224], ["O", "4c", 0.1352, 0.4246, 0.1878], ["O", "4c", 0.1421, 0.4015, 0.6978], ["O", "4c", 0.1436, 0.6838, 0.4709], ["O", "4c", 0.148, 0.1453, 0.9825]], "relaxed_in": "r²SCAN+U (U = 3 eV on Cu, 2.4 eV on Ni and 1 eV on V)", "starting_structure": "a calculated one from the Materials Project"}, "ground_state": {"method": "r²SCAN+U", "program": "our DFT code", "energy_above_hull_meV_per_atom": 8, "magnetic_order": "ferromagnetic", "kind_of_order_is_decided_in_this_method": false}, "notes_on_the_results": {"notes": ["The remaining notes are on the crystal's structure and ground state.", "The magnetic order is undecided, since the lowest states are too close to rank with confidence."]}, "run_times": {"this_property": ["Our DFT code, r²SCAN+U single point with Bader charges (18 atoms, 240 k-points, spin-polarised): 83 s on 16 vCPUs (AMD EPYC)."]}}